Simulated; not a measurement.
{"formula": "LaZrNi10", "space_group": "Pmmm", "property": "plasma frequency and Fermi velocity", "method": {"name": "r²SCAN", "program": "The DFT code and BoltzTraP2 26.3.1", "known_error": "In our tests on 28 metals, its plasma frequencies missed the measured ones by 13% in the median and were mostly too high, most of all in the magnets Fe and FeSn, at 1.7 and 2.6 times the measured."}, "notes": ["BoltzTraP2 interpolated the bands from 567 irreducible k-points. The sums over the Fermi surface are at 300 K, without spin–orbit coupling. The plasma frequency is Drude's, unscreened. All electrons are taken to have one mean free path λ, which isn't calculated. Correlations that make electrons heavier are left out.", "These are the figures of the magnetic order that is given, and can change much with that order.", "The remaining notes are on the crystal's structure and ground state.", "r²SCAN can give a metal moments that are too large, or that the real one lacks, and can choose the wrong order."], "structure": {"cell": {"a": 3.927, "b": 4.816, "c": 8.4}, "sites": [["La", "1a", 0, 0, 0], ["Zr", "1g", 0, 0.5, 0.5], ["Ni", "1d", 0.5, 0, 0.5], ["Ni", "1f", 0.5, 0.5, 0], ["Ni", "2q", 0, 0, 0.3429], ["Ni", "2r", 0, 0.5, 0.1809], ["Ni", "4v", 0.5, 0.2569, 0.2623]], "relaxed_in": "r²SCAN", "starting_structure": "a calculated one from the Alexandria database"}, "values": {"plasma_frequency_eV": 3.38, "rms_fermi_velocity_1e5_m_per_s": 2.9, "resistivity_times_mean_free_path_1e-16_ohm_m2": 14.5, "lowest_plasma_frequency_eV": 2.87, "highest_plasma_frequency_eV": 3.78, "resistivity_times_mean_free_path_along_best_axis_1e-16_ohm_m2": 11.6, "resistivity_times_mean_free_path_along_worst_axis_1e-16_ohm_m2": 20.1, "spin_polarisation_of_current_percent": 13}, "ground_state": {"method": "r²SCAN", "program": "dft", "energy_above_hull_meV_per_atom": 20, "magnetic_order": "ferromagnetic"}, "notes_on_the_results": {"notes": ["The plasma frequency is 3.78 eV along a, 3.44 along b and 2.87 along c, with a root mean square of 3.38.", "The resistivity times λ is 11.6 × 10⁻¹⁶ Ω m² along a, 14.0 along b and 20.1 along c, with a harmonic mean of 14.5.", "The mean plasma frequency is 2.54 eV for the majority spin and 2.24 eV for the minority spin, which add in squares. In these sums the two spins have 0.18 and 0.51 states per eV and atom, with root-mean-square velocities of 4.23 and 2.23 × 10⁵ m/s. With one relaxation time, the current's spin polarisation is 13%, in favour of the majority spin."]}, "run_times": {"this_property": ["r²SCAN single point with band energies, 6 runs (12 atoms, 600 k-points, spin-polarised): from 33 s (bands at 283 k-points) to 55 s (bands at 92 k-points) on 16 vCPUs, summing to 4.7 min.", "BoltzTraP2, band interpolation and Boltzmann transport, 3 runs (12 atoms): from 6 s (23 bands, 92 irreducible k-points) to 13 s (24 bands, 567 irreducible k-points) on 4 vCPUs (AMD EPYC), summing to 26 s.", "Together these used 76 vCPU-minutes."]}}